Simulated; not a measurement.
{"formula": "CeC2", "space_group": "I4/mmm", "property": "formation and cohesive energy", "units": {"formation energy": "eV per atom", "cohesive energy": "eV per atom"}, "notes": ["The measured volume is a single paper's, mostly at room temperature, and other papers' can differ from it by 1 or 2%.", "These energies are for 0 K, without zero-point motion, and without spin–orbit coupling unless their method names it.", "The starting structure is a measured one from the Crystallography Open Database, with 3 atoms in the primitive cell.", "Each ground state has the lowest of a few collinear magnetic orders, which needn't be the real crystal's.", "A method without structure_from relaxed the crystal itself. Its time sums all of its runs on this crystal, with any search of magnetic orders. A method with structure_from starts from that ground state, whose runs its time leaves out, and so does one with relaxed_again_from, which then relaxes the crystal by its own method. Runs on elements and free atoms, which many crystals share, are mostly left out too. Machines differ, so like runs' times can differ severalfold. K-points are counted before symmetry."], "calculated": {"learned potentials": [{"method": "MACE-MPA-0 (a learned potential that was trained on PBE), at its own relaxed structure and not DFT's", "program": "UPET 0.3.1; MACE 0.3.16; ASE 3.30", "values": {"formation energy": -0.148}, "vCPU_hours": 0.29, "longest_run": "The learned potentials MACE-MPA-0, PET-OMat and PET-OMATPES, relaxation in each (44 atoms): 70 s on 4 vCPUs (AMD EPYC)", "time_is_shared_with": ["PET-OMATPES", "PET-OMat"]}, {"method": "PET-OMat (a learned potential that was trained on PBE), at its own relaxed structure and not DFT's", "program": "UPET 0.3.1; MACE 0.3.16; ASE 3.30", "values": {"formation energy": -0.178}, "vCPU_hours": 0.29, "longest_run": "The learned potentials MACE-MPA-0, PET-OMat and PET-OMATPES, relaxation in each (44 atoms): 70 s on 4 vCPUs (AMD EPYC)", "time_is_shared_with": ["PET-OMATPES", "MACE-MPA-0"]}, {"method": "PET-OMATPES (a learned potential that was trained on r²SCAN), at its own relaxed structure and not DFT's", "program": "UPET 0.3.1; MACE 0.3.16; ASE 3.30", "values": {"formation energy": -0.319}, "vCPU_hours": 0.29, "longest_run": "The learned potentials MACE-MPA-0, PET-OMat and PET-OMATPES, relaxation in each (44 atoms): 70 s on 4 vCPUs (AMD EPYC)", "time_is_shared_with": ["PET-OMat", "MACE-MPA-0"]}], "the local density approximation": [{"method": "LDA", "program": "our DFT code", "notes": ["Its PAW files were made for PBE, and in tests two programs' LDA formation energies typically differed by 0.01 eV per atom, and by 0.02 in oxides."], "values": {"formation energy": -0.087}, "volume_above_measured_percent": -13.5, "magnetic_order": "none", "vCPU_hours": 0.19, "longest_run": "Our DFT code, LDA relaxation (3 atoms, 5,488 k-points, 4 steps): 42 s on 4 vCPUs (Intel Xeon)"}], "GGAs": [{"method": "BLYP", "program": "our DFT code", "values": {"formation energy": -0.279}, "volume_above_measured_percent": -0.2, "magnetic_order": "antiferromagnetic, undecided", "vCPU_hours": 0.79, "longest_run": "Our DFT code, BLYP single point (6 atoms, 2,304 k-points, spin-polarised): 70 s on 4 vCPUs (Intel Xeon)"}, {"method": "PBE", "program": "VASP 6.6.1", "values": {"formation energy": -0.156}, "volume_above_measured_percent": -7.6, "magnetic_order": "none"}, {"method": "PBE", "program": "our DFT code", "values": {"formation energy": -0.158}, "volume_above_measured_percent": -7.7, "magnetic_order": "none", "vCPU_hours": 0.19, "longest_run": "Our DFT code, PBE relaxation (3 atoms, 4,800 k-points, 4 steps): 35 s on 4 vCPUs (Intel Xeon)"}, {"method": "PBEsol", "program": "our DFT code", "values": {"formation energy": -0.12}, "volume_above_measured_percent": -11.7, "magnetic_order": "none", "vCPU_hours": 0.17, "longest_run": "Our DFT code, PBEsol single point (6 atoms, 500 k-points, spin-polarised, light settings): 39 s on 4 vCPUs (Intel Xeon)"}, {"method": "PBEsol", "program": "VASP 6.6.1", "values": {"formation energy": -0.12}, "volume_above_measured_percent": -11.6, "magnetic_order": "none"}, {"method": "revPBE", "program": "our DFT code", "values": {"formation energy": -0.16}, "volume_above_measured_percent": -5.8, "magnetic_order": "none, undecided", "vCPU_hours": 0.48, "longest_run": "Our DFT code, revPBE single point (6 atoms, 2,400 k-points, spin-polarised): 58 s on 4 vCPUs (Intel Xeon)"}, {"method": "RPBE", "program": "our DFT code", "values": {"formation energy": -0.164}, "volume_above_measured_percent": -5.1, "magnetic_order": "none, undecided", "vCPU_hours": 0.62, "longest_run": "Our DFT code, RPBE single point (6 atoms, 2,400 k-points, spin-polarised): 51 s on 4 vCPUs (Intel Xeon)"}], "GGAs with dispersion forces": [{"method": "BEEF-vdW", "program": "VASP 6.6.1", "values": {"formation energy": -0.224}, "volume_above_measured_percent": -2.6, "magnetic_order": "antiferromagnetic"}, {"method": "optB86b-vdW", "program": "VASP 6.6.1", "values": {"formation energy": -0.221}, "volume_above_measured_percent": -9.2, "magnetic_order": "none"}, {"method": "optB88-vdW", "program": "VASP 6.6.1", "values": {"formation energy": -0.27}, "volume_above_measured_percent": -7.0, "magnetic_order": "none, undecided"}, {"method": "PBE+D3", "program": "our DFT code", "values": {"formation energy": -0.136}, "volume_above_measured_percent": -10.3, "magnetic_order": "none", "vCPU_hours": 0.21, "longest_run": "Our DFT code, PBE+D3 single point (6 atoms, 500 k-points, spin-polarised, light settings): 48 s on 4 vCPUs (Intel Xeon)"}, {"method": "rev-vdW-DF2", "program": "VASP 6.6.1", "values": {"formation energy": -0.219}, "volume_above_measured_percent": -9.0, "magnetic_order": "none"}, {"method": "revPBE+D3", "program": "our DFT code", "values": {"formation energy": -0.125}, "volume_above_measured_percent": -10.9, "magnetic_order": "none", "vCPU_hours": 0.19, "longest_run": "Our DFT code, revPBE+D3 single point (6 atoms, 500 k-points, spin-polarised, light settings): 49 s on 4 vCPUs (Intel Xeon)"}, {"method": "rVV10", "program": "VASP 6.6.1", "values": {"formation energy": -0.236}, "volume_above_measured_percent": -4.7, "magnetic_order": "none"}, {"method": "vdW-DF-cx", "program": "VASP 6.6.1", "values": {"formation energy": -0.201}, "volume_above_measured_percent": -10.6, "magnetic_order": "none"}, {"method": "vdW-DF2", "program": "VASP 6.6.1", "values": {"formation energy": -0.399}, "volume_above_measured_percent": 4.9, "magnetic_order": "antiferromagnetic, undecided"}, {"method": "vdW-DF3-opt2", "program": "VASP 6.6.1", "values": {"formation energy": -0.214}, "volume_above_measured_percent": -9.4, "magnetic_order": "none"}, {"method": "BEEF-vdW, with its ensemble's spread", "program": "VASP 6.6.1", "relaxed_again_from": "r²SCAN", "magnetic_order_of_its_ground_state": "antiferromagnetic", "uncertainty_of_the_calculation": {"formation energy": 0.15}, "values": {"formation energy": -0.224}}], "meta-GGAs": [{"method": "LAK", "program": "VASP 6.6.1", "values": {"formation energy": -0.285}, "volume_above_measured_percent": 3.0, "magnetic_order": "antiferromagnetic, undecided"}, {"method": "MS2", "program": "VASP 6.6.1", "notes": ["In our tests on magnetic metals, MS2's runs in VASP on one structure settled in states up to 0.17 eV per atom apart."], "values": {"formation energy": -0.176}, "volume_above_measured_percent": -5.7, "magnetic_order": "antiferromagnetic"}, {"method": "OFR2", "program": "VASP 6.6.1", "notes": ["In our tests this functional took one or more elements, which it isn't run on, to energies that seem too low by over 0.1 eV per atom. A compound could do the same."], "values": {"formation energy": -0.289}, "volume_above_measured_percent": -10.1, "magnetic_order": "none"}, {"method": "revTPSS", "program": "VASP 6.6.1", "notes": ["In our tests this functional took one or more elements, which it isn't run on, to energies that seem too low by over 0.1 eV per atom. A compound could do the same."], "values": {"formation energy": -0.253}, "volume_above_measured_percent": -9.4, "magnetic_order": "none"}, {"method": "r²SCAN", "program": "our DFT code", "values": {"formation energy": -0.31, "cohesive energy": 6.71}, "volume_above_measured_percent": -4.5, "magnetic_order": "antiferromagnetic", "vCPU_hours": 2.0, "longest_run": "Our DFT code, r²SCAN single point (12 atoms, 216 k-points, spin-polarised, light settings): 2.0 min on 4 vCPUs (Intel Xeon)"}, {"method": "r²SCAN", "program": "VASP 6.6.1", "values": {"formation energy": -0.311, "cohesive energy": 6.72}, "volume_above_measured_percent": -3.4, "magnetic_order": "antiferromagnetic, undecided"}, {"method": "r²SCAN+D3", "program": "our DFT code", "values": {"formation energy": -0.289}, "volume_above_measured_percent": -6.0, "magnetic_order": "antiferromagnetic", "vCPU_hours": 1.5, "longest_run": "Our DFT code, r²SCAN+D3 single point (12 atoms, 216 k-points, spin-polarised, light settings): 5.2 min on 4 vCPUs (Intel Xeon)"}, {"method": "r²SCAN+D4", "program": "our DFT code", "values": {"formation energy": -0.31}, "volume_above_measured_percent": -5.5, "magnetic_order": "antiferromagnetic", "vCPU_hours": 1.2, "longest_run": "Our DFT code, r²SCAN+D4 single point (12 atoms, 216 k-points, spin-polarised, light settings): 3.7 min on 4 vCPUs (Intel Xeon)"}, {"method": "r²SCAN+rVV10", "program": "our DFT code", "values": {"formation energy": -0.306, "cohesive energy": 6.89}, "volume_above_measured_percent": -6.0, "magnetic_order": "antiferromagnetic", "vCPU_hours": 2.0, "longest_run": "Our DFT code, r²SCAN+rVV10 single point (12 atoms, 200 k-points, spin-polarised, light settings): 2.4 min on 4 vCPUs (Intel Xeon)"}, {"method": "r²SCAN-L", "program": "VASP 6.6.1", "notes": ["In our tests this functional took one or more elements, which it isn't run on, to energies that seem too low by over 0.1 eV per atom. A compound could do the same."], "values": {"formation energy": -0.364}, "volume_above_measured_percent": -3.2, "magnetic_order": "antiferromagnetic"}, {"method": "SCAN", "program": "VASP 6.6.1", "values": {"formation energy": -0.275}, "volume_above_measured_percent": -6.3, "magnetic_order": "antiferromagnetic"}], "hybrid functionals": [{"method": "B3LYP", "program": "our DFT code", "notes": ["Elemental Ce has several states of the f electrons in B3LYP, and we haven't checked that the lowest is found. So a formation energy is less sure than usual."], "values": {"formation energy": -0.352}, "volume_above_measured_percent": 4.2, "magnetic_order": "antiferromagnetic, undecided", "vCPU_hours": 6.7, "longest_run": "Our DFT code, B3LYP relaxation (6 atoms, 256 k-points, spin-polarised, 5 steps): 7.9 min on 16 vCPUs (Intel Xeon)", "notes_on_the_results": {"notes": ["Its formation energy is from double hcp Ce (space group P6_3/mmc, ferromagnetic in the lowest state that our search found in B3LYP; B3LYP puts this form 18 meV per atom lower than fcc Ce) and graphite (space group P6_3/mmc)."]}}, {"method": "HSE06", "program": "our DFT code", "notes": ["Elemental Ce has several states of the f electrons in HSE06, and we haven't checked that the lowest is found. So a formation energy is less sure than usual."], "values": {"formation energy": -0.245}, "volume_above_measured_percent": -0.1, "magnetic_order": "antiferromagnetic, undecided", "vCPU_hours": 6.2, "longest_run": "Our DFT code, HSE06 relaxation (6 atoms, 256 k-points, spin-polarised, 5 steps): 6.5 min on 16 vCPUs (AMD EPYC)", "notes_on_the_results": {"notes": ["Its formation energy is from distorted fcc Ce (space group I4/mmm, ferromagnetic in the lowest state that our search found in HSE06) and graphite (space group P6_3/mmc)."]}}, {"method": "HSE06+D3", "program": "our DFT code", "notes": ["Elemental Ce has several states of the f electrons in HSE06+D3, and we haven't checked that the lowest is found. So a formation energy is less sure than usual."], "values": {"formation energy": -0.254}, "volume_above_measured_percent": -3.7, "magnetic_order": "antiferromagnetic, undecided", "vCPU_hours": 5.7, "longest_run": "Our DFT code, HSE06+D3 relaxation (6 atoms, 256 k-points, spin-polarised, 5 steps): 5.6 min on 16 vCPUs (Intel Xeon)", "notes_on_the_results": {"notes": ["Its formation energy is from distorted fcc Ce (space group I4/mmm, ferromagnetic in the lowest state that our search found in HSE06+D3) and graphite (space group P6_3/mmc)."]}}, {"method": "HSEsol", "program": "our DFT code", "notes": ["Elemental Ce has several states of the f electrons in HSEsol, and we haven't checked that the lowest is found. So a formation energy is less sure than usual."], "values": {"formation energy": -0.234}, "volume_above_measured_percent": -2.9, "magnetic_order": "antiferromagnetic, undecided", "vCPU_hours": 4.4, "longest_run": "Our DFT code, HSEsol relaxation (6 atoms, 256 k-points, spin-polarised, 5 steps): 3.0 min on 16 vCPUs (AMD EPYC)", "notes_on_the_results": {"notes": ["Its formation energy is from fcc Ce (space group Fm-3m, ferromagnetic in the lowest state that our search found in HSEsol) and graphite (space group P6_3/mmc)."]}}, {"method": "PBE0", "program": "our DFT code", "notes": ["Elemental Ce has several states of the f electrons in PBE0, and we haven't checked that the lowest is found. So a formation energy is less sure than usual."], "values": {"formation energy": -0.251}, "volume_above_measured_percent": -0.2, "magnetic_order": "antiferromagnetic, undecided", "vCPU_hours": 6.1, "longest_run": "Our DFT code, PBE0 relaxation (6 atoms, 256 k-points, spin-polarised, 6 steps): 4.5 min on 16 vCPUs (AMD EPYC)", "notes_on_the_results": {"notes": ["Its formation energy is from double hcp Ce (space group P6_3/mmc, ferromagnetic in the lowest state that our search found in PBE0; PBE0 puts this form 16 meV per atom lower than fcc Ce) and graphite (space group P6_3/mmc)."]}}, {"method": "r²SCAN0", "program": "our DFT code", "notes": ["Elemental Ce has several states of the f electrons in r²SCAN0, and we haven't checked that the lowest is found. So a formation energy is less sure than usual."], "values": {"formation energy": -0.365}, "volume_above_measured_percent": 0.7, "magnetic_order": "antiferromagnetic, undecided", "vCPU_hours": 6.0, "longest_run": "Our DFT code, r²SCAN0 relaxation (6 atoms, 256 k-points, spin-polarised, 5 steps): 4.8 min on 16 vCPUs (AMD EPYC)", "notes_on_the_results": {"notes": ["Its formation energy is from distorted fcc Ce (space group I4/mmm, ferromagnetic in the lowest state that our search found in r²SCAN0) and graphite (space group P6_3/mmc)."]}}, {"method": "r²SCANh", "program": "our DFT code", "notes": ["Elemental Ce has several states of the f electrons in r²SCANh, and we haven't checked that the lowest is found. So a formation energy is less sure than usual."], "values": {"formation energy": -0.366}, "volume_above_measured_percent": -0.1, "magnetic_order": "antiferromagnetic, undecided", "vCPU_hours": 4.9, "longest_run": "Our DFT code, r²SCANh relaxation (6 atoms, 256 k-points, spin-polarised, 6 steps): 4.8 min on 16 vCPUs (Intel Xeon)", "notes_on_the_results": {"notes": ["Its formation energy is from double hcp Ce (space group P6_3/mmc, ferrimagnetic in the lowest state that our search found in r²SCANh; r²SCANh puts this form 228 meV per atom lower than fcc Ce) and graphite (space group P6_3/mmc)."]}}]}, "without_a_value": [{"methods": ["AM05 in VASP"], "why": "It ran, and gave no value of this that we count. Its report says: Elemental C couldn't be calculated in AM05, so there is no formation energy."}, {"methods": ["r²SCAN in ABINIT"], "why": "Our set-up doesn't run it."}, {"methods": ["AFQMC on cohesion, on r²SCAN in our DFT code"], "why": "Our set-up doesn't run it: This set-up of AFQMC has no energy for a free atom of Ce."}, {"methods": ["diffusion Monte Carlo on cohesion, on r²SCAN in our DFT code"], "why": "Our set-up doesn't run it: This tool has no energy for a free atom of Ce."}, {"methods": ["the RPA on formation and cohesion, on r²SCAN in our DFT code"], "why": "It gave no result. r²SCAN's electrons, on which the RPA rests, did not reach self-consistency."}]}